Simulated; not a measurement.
{"formula": "Sc4ZrGa5", "space_group": "P4/mmm", "property": "electric field gradients and quadrupole couplings", "method": {"name": "r²SCAN", "program": "dft", "known_error": "In our tests on 74 crystals, none a known magnet or with a U, 83 quadrupole couplings lay typically 10% from the measured ones, but small ones can be far off, and in four salts with nearly degenerate d orbitals Fe's Mössbauer splittings were mostly 1.6 to 3 times too large."}, "notes": ["The gradients are for atoms at rest. Vzz is the tensor's principal value of largest size. A coupling is the size of eQVzz/h, for the isotope's tabulated quadrupole moment Q (Stone, IAEA, INDC(NDS)-0833, 2021). A site's number counts its element's sites in the structure's order.", "The gradients are those of the magnetic state, whose order, uneven filling of the orbitals or slight distortion can give a site a gradient or an asymmetry that the structure's symmetry forbids. Where it makes a site's atoms differ, the largest is given. An NQR line leaves out the hyperfine field of that order, which would split it."], "caution": "Some of these results are doubtful; see the notes after them.", "structure": {"cell": {"a": 3.058, "c": 19.865}, "sites": [["Sc", "2g", 0, 0, 0.2007], ["Sc", "2g", 0, 0, 0.4001], ["Zr", "1a", 0, 0, 0], ["Ga", "1d", 0.5, 0.5, 0.5], ["Ga", "2h", 0.5, 0.5, 0.101], ["Ga", "2h", 0.5, 0.5, 0.3006]], "relaxed_in": "r²SCAN", "starting_structure": "a calculated one from the Alexandria database"}, "values": {"sites": {"Sc1": {"Vzz_1e21_V_per_m2": 0.21, "asymmetry": 0.0, "isotope": "45Sc", "quadrupole_coupling_size_MHz": 1.12, "highest_NQR_line_MHz": 0.241}, "Sc2": {"Vzz_1e21_V_per_m2": 0.33, "asymmetry": 0.0, "isotope": "45Sc", "quadrupole_coupling_size_MHz": 1.77, "highest_NQR_line_MHz": 0.379}, "Zr": {"Vzz_1e21_V_per_m2": 3.71, "asymmetry": 0.0, "isotope": "91Zr", "quadrupole_coupling_size_MHz": 15.8, "highest_NQR_line_MHz": 4.73}, "Ga1": {"Vzz_1e21_V_per_m2": -7.97, "asymmetry": 0.0, "Vzz_axis": "along c", "isotope": "69Ga", "quadrupole_coupling_size_MHz": 33.0, "highest_NQR_line_MHz": 16.5}, "Ga2": {"Vzz_1e21_V_per_m2": -8.42, "asymmetry": 0.0, "Vzz_axis": "along c", "isotope": "69Ga", "quadrupole_coupling_size_MHz": 34.8, "highest_NQR_line_MHz": 17.4}, "Ga3": {"Vzz_1e21_V_per_m2": -7.96, "asymmetry": 0.0, "Vzz_axis": "along c", "isotope": "69Ga", "quadrupole_coupling_size_MHz": 32.9, "highest_NQR_line_MHz": 16.5}}}, "ground_state": {"method": "r²SCAN", "program": "dft", "energy_above_hull_meV_per_atom": 69, "magnetic_order": "antiferromagnetic", "kind_of_order_is_decided_in_this_method": false}, "notes_on_the_results": {"notes": ["By Löwdin's projections, Ga1's p orbital along the axis of Vzz holds 1.00 electrons, and the two across it 0.76 each on average; Ga2's p orbital along the axis of Vzz holds 0.96 electrons, and the two across it 0.74 each on average; Ga3's p orbital along the axis of Vzz holds 0.99 electrons, and the two across it 0.76 each on average. These counts move charge from anions to cations, so they compare only between sites with like neighbours, and to about 0.03 electron. In our tests such counts followed large changes of a gradient, but not always those of about 10%.", "At Sc1, Sc2 and Zr, a coarser mesh of k-points may change the gradient by up to a quarter, or by 0.04 × 10²¹ V/m² where it is small.", "The remaining notes are on the crystal's structure and ground state.", "The magnetic order is undecided, since the lowest states are too close to rank with confidence. DFT often gives a metal weak moments that the real one lacks, so this one's may not be real."]}, "run_times": {"this_property": ["r²SCAN single point with electric field gradients, 2 runs (10 atoms, spin-polarised): 60 s (1,024 k-points) and 96 s (2,166 k-points) on 16 vCPUs (AMD EPYC).", "r²SCAN single point (10 atoms, 512 k-points, spin-polarised): 38 s on 16 vCPUs (AMD EPYC).", "Together these used 52 vCPU-minutes."]}}